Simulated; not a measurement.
{"formula": "Ta2FeGa3", "space_group": "P6_3/mmc", "property": "magnetocrystalline anisotropy and orbital moments", "method": {"name": "r²SCAN with spin–orbit coupling, in the projected form, by second variation, summed by tetrahedra", "program": "dft", "known_error": "On 20 ferromagnetic metals in our tests, given their measured structures and orders, it had the measured easy direction for 16 and the anisotropy constant within a factor of two for 10, but another order can reverse its sign. r²SCAN has no unique form for spins that can tilt. On 60 random magnets with small cells, in the DFT code but with smearing, older PAW data and coarser k-meshes, the spin–orbit part in its multicollinear form, which we trust less, differed from the projected form's by a median of 21%, and had the other sign for 6. In the projected form, second variation came within 10% of self-consistent runs for 56 of the 58 of those that had both."}, "notes": ["In the calculated order, spins are opposed in all of the Fe–Fe pairs at 4.01 Å and in none at 5.02 Å. The real crystal's pattern can be another.", "With so heavy an element, second variation can be a third off a self-consistent result.", "The anisotropy is for 0 K, and includes the dipolar energy. We haven't tested the orbital moments against measurements.", "The remaining notes are on the crystal's structure and ground state.", "r²SCAN can give a metal moments that are too large, or that the real one lacks, and can choose the wrong order."], "structure": {"cell": {"a": 5.025, "c": 8.014}, "sites": [["Ta", "4f", "1/3", "2/3", 0.0643], ["Fe", "2a", 0, 0, 0], ["Ga", "6h", 0.8314, 0.6628, 0.25]], "relaxed_in": "r²SCAN", "starting_structure": "a calculated one from the Alexandria database"}, "values": {"anisotropy_constant_MJ_per_m3": -0.13, "anisotropy_energy_meV_per_magnetic_atom": -0.07, "easy_plane_at_right_angles_to": "c", "direction_is_clear_of_the_k_point_error": true, "orbital_moments_μB": {"spins along c": {"Ta": -0.015, "Fe": 0.163}, "spins along a": {"Ta": -0.019, "Fe": 0.139}}}, "ground_state": {"method": "r²SCAN", "program": "dft", "energy_above_hull_meV_per_atom": 0, "magnetic_order": "antiferromagnetic"}, "notes_on_the_results": {"notes": ["Spin–orbit coupling is added to the collinear state by second variation. In r²SCAN the spin moments within atomic spheres are Ta ±0.05, Fe ±2.27 μB.", "The spins lie in the plane at right angles to c. Along c they cost 0.070 meV per magnetic atom more, so K = −0.128 MJ/m³, to within about 0.037 from the k-points and how they are summed.", "In meV per magnetic atom, the energy along a less that along c is made of −0.087 from spin–orbit coupling in second variation with smearing, +0.040 from removing the smearing and −0.024 from the dipolar fields between the atoms (without a sample's shape). Half the change in each element's spin–orbit energy is Ta +0.008, Fe +0.042, Ga −0.067. That splits what two elements cause together equally between them, and would add up to the first part if second order were exact. Here the shares add up to −0.017, which is far from it, so they are at best a rough guide to which element causes the anisotropy.", "Orbital moments are means over a site's atoms, projected on orthogonalised (Löwdin) atomic orbitals, in second variation, and positive where parallel to the atom's spin.", "The dipolar part is summed over the spin density of the run without spin–orbit coupling. It leaves out each atom's field on itself, taking an atom to be all the points that lie nearest to it. With touching spheres as the atoms, it would be −0.023 meV per magnetic atom, in place of −0.024.", "In its projected form, r²SCAN sees the spin density only along the direction that is being tested, so a tilt of the spins away from that direction has no exchange field.", "By the DFT code's own check, second variation's spin–orbit part may be off even in sign, through terms of higher order in the coupling or too coarse a k-mesh.", "The finest k-mesh has 8,640 points. The directions' energies are summed on it by tetrahedra, which have no smearing but converge more slowly with the k-mesh. The density, the spin and orbital moments and the elements' shares have a Gaussian smearing of 0.1 eV. The PAW data and the cutoff, of 561 eV, are the defaults of the DFT code."]}, "run_times": {"this_property": ["r²SCAN single point (12 atoms, 320 k-points, spin-polarised): 35 s on 4 vCPUs (Intel Xeon).", "NumPy and SciPy, dipolar sum over the spin density: 7 s on 4 vCPUs (Intel Xeon).", "r²SCAN single point with force-theorem magnetic anisotropy, continued from the converged state, 2 runs (12 atoms, 320 k-points, spin-polarised): 6.7 min (2,560-point k-mesh for the non-self-consistent bands) and 16 min (8,640-point k-mesh for the non-self-consistent bands) on 4 vCPUs (Intel Xeon).", "Together these used 94 vCPU-minutes."]}}